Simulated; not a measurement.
{"material": "amorphous Ta₀.₉Si₀.₁O₂.₄₅ on SiGe", "family": "amorphous insulators on silicon, germanium and other cubic channels", "design": {"channel": "SiGe", "host": "Ta", "guest": "Si", "share": 0.1, "nitrogen": 0}, "what": "one cell of amorphous Ta₀.₉Si₀.₁O₂.₄₅", "formula": "Ta26O71Si3", "method": "Quenched from the melt with the learned potential PET-MAD, which also gave the vibrations, and relaxed with its cell in r²SCAN (our DFT code). The gap with vibrations is from one snapshot, so its difference from the gap at rest is noisy. A gap is at Γ. It passes over one filled level for every 20 anions, and up to as many empty ones that are spread over fewer than ten atoms. The optical permittivity is from r²SCAN in VASP.", "check_against_measurements": {"summary": "This method failed its check, against internal photoemission from one group on 12 channels and photoemission from seven groups on silicon. Between channels, a change in the insulator's conduction edge over the channel's valence edge was 0.68 eV off (root mean square), where 0.5 was allowed and predicting no change gives 0.70. A change of insulator was 0.69 eV off for electrons, against 0.64, and 0.87 for holes, against 0.92. Without silica, both were about twice as far off as predicting no change. Against internal photoemission, the conduction edges of insulators other than silica lay 0.5 eV too low on silicon, on average, and 0.5 eV too high on germanium. Barriers for holes were 0.7 eV too high on average, and Al₂O₃'s and HfO₂'s on silicon 0.9 to 2.3 eV too high. Nine of the alloy channels weren't compared, SiGe among them. The channel's gap, which the barrier for electrons subtracts, is unchecked, as are the density, the permittivity and the bonds.", "properties": {}}, "caveats": ["By our own rule, a cell is partly crystallised if its cations' strongest Bragg peak is over half a perfect crystal's. Glassy ones have 0.15 to 0.4 of it, and some lie between.", "The hybrid's gaps of these glasses can miss those of real films by about 2 eV either way. Silica's is 9.9 eV against a measured 8.9 (Afanas'ev and Stesmans, 2000)."], "quench_ps": 13.8, "partly_crystallised": false, "density_g_cm3": 6.714, "optical_permittivity_zz": 3.732, "gap_ev": {"r2scan": 3.941, "hse06": 5.012, "dielectric_dependent_pbe0": 5.946, "dielectric_dependent_pbe0_with_vibrations": 5.74}, "cations": {"Si": {"anions_around": 4.333, "median_bond_angstrom": 1.638}, "Ta": {"anions_around": 5.769, "median_bond_angstrom": 1.954}}, "largest_force_left_ev_angstrom": 0.021, "structure_from_learned_potential": {"lattice_angstrom": [[11.56, 0.0, 0.0], [0.0, 11.56, 0.0], [0.0, 0.0, 11.56]], "sites_fractional": [["Si", 0.1884, 0.6499, 0.3588], ["Ta", 0.2751, 0.9122, 0.6461], ["Si", 0.785, 0.3431, 0.0567], ["Ta", 0.6843, 0.6168, 0.6106], ["Ta", 0.1795, 0.5475, 0.9405], ["O", 0.28, 0.6069, 0.4608], ["O", 0.2435, 0.4115, 0.8685], ["Ta", 0.5966, 0.1232, 0.1], ["O", 0.0847, 0.4576, 0.0601], ["O", 0.2104, 0.0572, 0.6247], ["O", 0.0523, 0.219, 0.9202], ["O", 0.3013, 0.855, 0.4853], ["O", 0.3421, 0.5758, 0.9913], ["Ta", 0.36, 0.2989, 0.8142], ["O", 0.1287, 0.5492, 0.2823], ["O", 0.7927, 0.737, 0.0017], ["O", 0.5737, 0.592, 0.0073], ["O", 0.008, 0.1581, 0.709], ["O", 0.4121, 0.7717, 0.6415], ["O", 0.76, 0.1638, 0.7507], ["O", 0.0518, 0.3653, 0.6066], ["O", 0.8843, 0.3372, 0.4309], ["Ta", 0.8279, 0.9997, 0.293], ["O", 0.6462, 0.7739, 0.6535], ["Ta", 0.0373, 0.7067, 0.7503], ["O", 0.8846, 0.3575, 0.7866], ["Ta", 0.1826, 0.8508, 0.0263], ["Ta", 0.5433, 0.8704, 0.7371], ["O", 0.9966, 0.578, 0.8913], ["O", 0.1798, 0.016, 0.3498], ["O", 0.3861, 0.9456, 0.7573], ["O", 0.0891, 0.7325, 0.4117], ["O", 0.9626, 0.8012, 0.8509], ["O", 0.5009, 0.2373, 0.745], ["O", 0.4333, 0.952, 0.303], ["Ta", 0.1154, 0.1668, 0.2973], ["Ta", 0.1334, 0.217, 0.6191], ["O", 0.8879, 0.0227, 0.9007], ["O", 0.8893, 0.5819, 0.1861], ["O", 0.3035, 0.1633, 0.8684], ["Ta", 0.0143, 0.4643, 0.2008], ["O", 0.583, 0.1376, 0.9415], ["O", 0.2724, 0.2368, 0.2828], ["O", 0.7963, 0.4703, 0.9887], ["O", 0.6457, 0.3186, 0.3567], ["Ta", 0.1762, 0.1472, 0.9862], ["Ta", 0.6093, 0.1146, 0.7732], ["Ta", 0.7434, 0.6214, 0.1193], ["O", 0.9475, 0.571, 0.6849], ["O", 0.5301, 0.585, 0.5593], ["Ta", 0.9295, 0.7359, 0.4609], ["O", 0.7309, 0.5866, 0.7707], ["O", 0.1116, 0.199, 0.463], ["Ta", 0.8632, 0.5065, 0.8302], ["O", 0.2721, 0.2907, 0.6712], ["O", 0.1283, 0.1159, 0.1368], ["O", 0.2516, 0.9132, 0.1531], ["O", 0.5017, 0.7519, 0.3829], ["O", 0.4634, 0.1821, 0.1677], ["Ta", 0.4162, 0.6914, 0.5021], ["Ta", 0.7784, 0.2584, 0.3264], ["O", 0.6833, 0.7329, 0.215], ["O", 0.4144, 0.4005, 0.1718], ["O", 0.4703, 0.7672, 0.1322], ["O", 0.9561, 0.5633, 0.4448], ["O", 0.1571, 0.8231, 0.7037], ["Ta", 0.9037, 0.1753, 0.8394], ["O", 0.1787, 0.6292, 0.7976], ["Ta", 0.5634, 0.8506, 0.2512], ["O", 0.1524, 0.6874, 0.0323], ["O", 0.8323, 0.2417, 0.9764], ["O", 0.0555, 0.323, 0.2647], ["O", 0.3188, 0.8091, 0.9438], ["O", 0.7331, 0.143, 0.1938], ["O", 0.7631, 0.4695, 0.5842], ["O", 0.6454, 0.3143, 0.0696], ["O", 0.5774, 0.9671, 0.1238], ["O", 0.469, 0.3786, 0.9264], ["O", 0.2673, 0.7368, 0.284], ["Ta", 0.4411, 0.7082, 0.9865], ["Ta", 0.9213, 0.444, 0.5458], ["Si", 0.3525, 0.2712, 0.1759], ["O", 0.6521, 0.4994, 0.1759], ["O", 0.9626, 0.778, 0.6082], ["O", 0.6346, 0.956, 0.8409], ["O", 0.8523, 0.3537, 0.1804], ["O", 0.8201, 0.9444, 0.1314], ["O", 0.5238, 0.757, 0.8573], ["O", 0.1645, 0.99, 0.9361], ["Ta", 0.2846, 0.9007, 0.3186], ["Ta", 0.5303, 0.4407, 0.0635], ["O", 0.8976, 0.8692, 0.3706], ["Ta", 0.8796, 0.8793, 0.9929], ["O", 0.6769, 0.9316, 0.3286], ["O", 0.2792, 0.261, 0.0584], ["O", 0.7719, 0.6836, 0.4902], ["O", 0.0169, 0.8631, 0.0673], ["O", 0.5667, 0.0185, 0.6486], ["O", 0.7798, 0.114, 0.4057], ["O", 0.9614, 0.0993, 0.283]]}, "structure_after_r2scan": {"lattice_angstrom": [[11.172, -0.051, -0.346], [-0.051, 11.331, -0.124], [-0.346, -0.124, 11.588]], "sites_fractional": [["Si", 0.1628, 0.6304, 0.4097], ["Ta", 0.2866, 0.9154, 0.6623], ["Si", 0.7846, 0.3428, 0.0366], ["Ta", 0.6853, 0.6002, 0.5958], ["Ta", 0.1737, 0.5553, 0.9217], ["O", 0.2523, 0.5992, 0.5249], ["O", 0.2311, 0.411, 0.8714], ["Ta", 0.6057, 0.0533, 0.1076], ["O", 0.0981, 0.4908, 0.0648], ["O", 0.2238, 0.0642, 0.6242], ["O", 0.0544, 0.2326, 0.9349], ["O", 0.307, 0.8565, 0.5035], ["O", 0.3239, 0.6178, 0.9852], ["Ta", 0.3638, 0.3111, 0.8152], ["O", 0.1292, 0.5315, 0.3074], ["O", 0.7755, 0.7372, 0.0085], ["O", 0.5763, 0.6052, 0.0362], ["O", 0.0219, 0.1657, 0.7027], ["O", 0.4178, 0.7642, 0.6577], ["O", 0.7559, 0.1652, 0.7425], ["O", 0.0398, 0.366, 0.5911], ["O", 0.9034, 0.4041, 0.3791], ["Ta", 0.8271, 0.0256, 0.2755], ["O", 0.6603, 0.7574, 0.658], ["Ta", 0.0326, 0.722, 0.7589], ["O", 0.8925, 0.3603, 0.7825], ["Ta", 0.1501, 0.8796, 0.0262], ["Ta", 0.5595, 0.8475, 0.7515], ["O", 0.99, 0.5843, 0.8878], ["O", 0.1685, 0.0022, 0.359], ["O", 0.4046, 0.946, 0.7792], ["O", 0.0961, 0.7643, 0.3921], ["O", 0.9092, 0.7986, 0.8326], ["O", 0.5078, 0.2354, 0.7613], ["O", 0.3988, 0.9213, 0.2893], ["Ta", 0.1368, 0.1525, 0.2846], ["Ta", 0.14, 0.2164, 0.6048], ["O", 0.9004, 0.0295, 0.8792], ["O", 0.903, 0.5878, 0.1898], ["O", 0.3076, 0.174, 0.87], ["Ta", 0.0221, 0.4576, 0.1969], ["O", 0.5908, 0.0989, 0.9537], ["O", 0.302, 0.21, 0.2915], ["O", 0.7963, 0.4741, 0.9778], ["O", 0.6442, 0.3287, 0.3657], ["Ta", 0.187, 0.1523, 0.9856], ["Ta", 0.6132, 0.1077, 0.7871], ["Ta", 0.7457, 0.6308, 0.1324], ["O", 0.9217, 0.5901, 0.6805], ["O", 0.5243, 0.5741, 0.5459], ["Ta", 0.9326, 0.7622, 0.4594], ["O", 0.6993, 0.5528, 0.753], ["O", 0.1138, 0.2029, 0.4448], ["Ta", 0.8517, 0.5064, 0.8233], ["O", 0.2749, 0.3054, 0.6649], ["O", 0.1703, 0.067, 0.1271], ["O", 0.1799, 0.8237, 0.1807], ["O", 0.5206, 0.7653, 0.4191], ["O", 0.4795, 0.1472, 0.1618], ["Ta", 0.3986, 0.6901, 0.5087], ["Ta", 0.7778, 0.2895, 0.3113], ["O", 0.6955, 0.7381, 0.2399], ["O", 0.4423, 0.3815, 0.1914], ["O", 0.4557, 0.7147, 0.1837], ["O", 0.0232, 0.6013, 0.477], ["O", 0.1628, 0.8327, 0.7195], ["Ta", 0.9141, 0.1806, 0.8291], ["O", 0.16, 0.6043, 0.7655], ["Ta", 0.547, 0.8306, 0.2736], ["O", 0.1259, 0.7465, 0.9282], ["O", 0.8271, 0.2374, 0.9591], ["O", 0.0796, 0.3011, 0.2251], ["O", 0.3241, 0.8572, 0.01], ["O", 0.7278, 0.1631, 0.1921], ["O", 0.7683, 0.4514, 0.5641], ["O", 0.6419, 0.3216, 0.0454], ["O", 0.5426, 0.8949, 0.0955], ["O", 0.4575, 0.4039, 0.9298], ["O", 0.2933, 0.6917, 0.3544], ["Ta", 0.4401, 0.7438, 0.0205], ["Ta", 0.9312, 0.4706, 0.5324], ["Si", 0.3814, 0.2489, 0.187], ["O", 0.6737, 0.49, 0.1891], ["O", 0.9679, 0.8056, 0.6068], ["O", 0.6844, 0.9297, 0.8502], ["O", 0.8622, 0.3544, 0.1599], ["O", 0.7745, 0.9756, 0.0982], ["O", 0.5209, 0.7603, 0.8803], ["O", 0.1595, 0.0007, 0.9139], ["Ta", 0.2495, 0.8655, 0.3271], ["Ta", 0.5377, 0.4457, 0.078], ["O", 0.8761, 0.892, 0.3707], ["Ta", 0.835, 0.8868, 0.9577], ["O", 0.6479, 0.9732, 0.2811], ["O", 0.2887, 0.2599, 0.0751], ["O", 0.7949, 0.6643, 0.4807], ["O", 0.981, 0.8876, 0.047], ["O", 0.575, 0.9997, 0.6671], ["O", 0.8209, 0.1469, 0.392], ["O", 0.9755, 0.0811, 0.2394]]}, "run_times": ["r²SCAN and HSE06 on the channel's crystal in our DFT code (8 atoms): 40 s on 16 vCPUs (AMD EPYC).", "melt, quench and vibrations of the glass with PET-MAD, 6 runs (100 atoms): 1,555 to 1,980 s each on 4 vCPUs (AMD EPYC).", "r²SCAN relaxation of the glass in our DFT code, 6 runs (100 atoms): 198 to 371 s each on 16 vCPUs (AMD EPYC, Intel Xeon).", "levels of the glass in our DFT code, once with HSE06 and twice with dielectric-dependent PBE0, 6 runs (100 atoms): 230 to 503 s each on 16 vCPUs (AMD EPYC, Intel Xeon).", "melt and quench of the insulator on the channel with PET-MAD, 10 runs (218 atoms): 597 to 1,626 s each on 16 vCPUs (AMD EPYC, Intel Xeon).", "r²SCAN relaxation of the stack in our DFT code, 10 runs (218 atoms): 167 to 745 s each on 16 vCPUs (AMD EPYC, Intel Xeon)."]}